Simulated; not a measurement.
{"formula": "RbBS3", "space_group": "P2_1/c", "property": "effective masses", "method": {"name": "r²SCAN without spin–orbit coupling or phonons, as the bare bands' conductivity masses, averaged over each edge's carriers at 300 K", "program": "The DFT code and BoltzTraP2 26.3.1", "known_error": "In our tests against HSE06 with spin–orbit coupling, r²SCAN's mean masses were 8% off for the electrons of 12 semiconductors and 13% off for the holes of nine, which were mostly too light."}, "notes": ["A carrier's mass is the harmonic mean over directions.", "The distance to the next band is the least at one k-point, among the states within 0.1 eV of the edge.", "Coordinates of k are in the reciprocal axes of the conventional cell.", "The remaining notes are on the crystal's structure and ground state.", "The gap in r²SCAN is typically 20 to 30% too narrow, by our tests."], "values": {"electron_mass_mₑ": 2.6, "electron_masses_by_direction_mₑ": {"at 5° from c": 1.6, "along b": 3.3, "at 5° from the normal to the bc plane": 4.3}, "electron_density_of_states_mass_mₑ": 3.6, "effective_density_of_conduction_states_at_300_K_per_cm3": 1.7e+20, "conduction_bottom_at": "near k = (0.15, 0.01, 0.34)", "distance_to_the_next_conduction_band_eV": 0.0, "hole_mass_mₑ": 2.0, "hole_masses_by_direction_mₑ": {"at 6° from a": 1.6, "along b": 1.9, "at 6° from the normal to the ab plane": 3.1}, "hole_density_of_states_mass_mₑ": 2.8, "effective_density_of_valence_states_at_300_K_per_cm3": 1.2e+20, "valence_top_at": "near k = (0.06, 0.06, −0.14)", "distance_to_the_next_valence_band_eV": 0.06}, "structure": {"cell": {"a": 7.128, "b": 11.925, "c": 5.83, "beta": 105.04}, "sites": [["Rb", "4e", 0.2412, 0.0802, 0.2976], ["B", "4e", 0.2084, 0.7317, 0.1839], ["S", "4e", 0.0557, 0.6962, 0.8731], ["S", "4e", 0.31, 0.5972, 0.348], ["S", "4e", 0.4337, 0.6772, 0.6689]], "relaxed_in": "r²SCAN", "starting_structure": "a measured one from the Crystallography Open Database"}, "ground_state": {"method": "r²SCAN", "program": "dft", "energy_above_hull_meV_per_atom": 0, "magnetic_order": "none"}, "run_times": {"this_property": ["r²SCAN single point with band energies, 5 runs (20 atoms, 24 k-points): from 9 s (bands at 44 k-points) to 23 s (bands at 320 k-points) on 16 vCPUs (AMD EPYC), summing to 93 s.", "r²SCAN single point with band energies (20 atoms, 24 k-points, bands at 2 k-points): 12 s on 4 vCPUs (AMD EPYC).", "BoltzTraP2, band interpolation and Boltzmann transport (20 atoms, 8 bands, 539 irreducible k-points): 5 s on 4 vCPUs (AMD EPYC).", "Together these used 26 vCPU-minutes."]}}